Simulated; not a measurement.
{"formula": "Ba6Fe25S27", "space_group": "P-4m2", "property": "relaxed structure and formation energy", "method": {"name": "r²SCAN", "program": "dft", "known_error": "On compounds other than oxides and halides in our tests, it missed measured formation enthalpies by 0.06 eV per atom and volumes by 1.6% on average. Its competing phases and elements may have used any of our builds. Put on one zero, their energies agreed within 0.13 meV per atom in nine of ten, but about one magnetic run in fifty ended in another state."}, "notes": ["DFT took every step of the relaxation. No distortion of lower symmetry was looked for, except any that an order of spins or orbitals brings, so the crystal may be unstable against one.", "The hull is built from a list of measured and predicted phases of these elements, in the same method. Most of those were relaxed by a learned potential and then loosely by DFT, which in a few left the potential's cell as it was.", "In our tests the cohesive energies of 22 transition metals missed by 0.4 eV per atom on average, and a compound carries its elements' errors in proportion.", "A label such as Ba1 counts that element's sites, in the structure's order.", "The formation energy is relative to bcc Ba, ferromagnetic bcc Fe and orthorhombic S₈.", "r²SCAN's large moments can open a gap in a chalcogenide or pnictide of Fe, Co or Ni that is really a metal, as FeSe is, though a real gap may also be over twice as wide.", "r²SCAN can choose the wrong magnetic order, or give one to a crystal that really has none.", "r²SCAN puts the magnetic metals Cr, Fe and Co too low in energy beside many of their compounds, so this crystal's energy above the hull may be too high."], "caution": "Some of these results are doubtful; see the notes after them.", "structure": {"cell": {"a": 10.348, "c": 10.442}, "sites": [["Ba", "2e", 0, 0, 0.2006], ["Ba", "4j", 0.3038, 0, 0.4999], ["Fe", "1b", 0.5, 0.5, 0], ["Fe", "8l", 0.1279, 0.371, 0.1327], ["Fe", "8l", 0.1275, 0.3735, 0.8701], ["Fe", "8l", 0.3756, 0.3758, 0.6243], ["S", "1d", 0, 0, 0.5], ["S", "2f", 0.5, 0.5, 0.2294], ["S", "2g", 0, 0.5, 0.2655], ["S", "2g", 0, 0.5, 0.735], ["S", "4j", 0.2447, 0, 0.9993], ["S", "4k", 0.2322, 0.5, 0.5001], ["S", "4k", 0.2558, 0.5, 0.0017], ["S", "8l", 0.2283, 0.229, 0.7288]], "relaxed_in": "r²SCAN", "before_relaxation": {"source": "a measured one from the Crystallography Open Database", "space_group": "Pm-3m", "cell": {"a": 10.206}, "sites": [["Ba", "6e", 0.3028, 0, 0], ["Fe", "1b", 0.5, 0.5, 0.5], ["Fe", "24m", 0.3668, 0.3668, 0.1362], ["S", "1a", 0, 0, 0], ["S", "6f", 0.2599, 0.5, 0.5], ["S", "8g", 0.2186, 0.2186, 0.2186], ["S", "12h", 0.2467, 0.5, 0]]}}, "values": {"formation_energy_eV_per_atom": -0.905, "energy_above_hull_meV_per_atom": 34, "cohesive_energy_eV_per_atom": 4.5, "band_gap_eV": 0.18, "gap_is_direct": false, "least_direct_gap_eV": 0.22, "density_g_per_cm3": 4.58, "volume_Å3_per_atom": 19.28, "magnetic_order": "ferrimagnetic", "kind_of_order_is_decided_in_this_method": true, "net_moment_μB_per_formula_unit": 24.0, "dimensions_of_bonding": 3, "is_polar": false, "nearest_neighbours_Å": {"Fe–S": 2.32, "Ba–S": 3.13}, "neighbours": {"Ba1": "9 S at 3.13 to 3.43 Å", "Ba2": "9 S at 3.14 to 3.46 Å", "Fe1": "6 S (2 at 2.40 and 4 at 2.53 Å) [FeS₆ octahedron]", "Fe2 and Fe3": "4 S at 2.32 to 2.35 Å and 3 Fe at 2.62 to 2.74 Å [FeS₄ tetrahedron, angles 103 to 119°]", "Fe4": "4 S at 2.35 to 2.41 Å and 3 Fe (2 at 2.57 and 1 at 2.60 Å) [FeS₄ tetrahedron, angles 101 to 114°]", "S1": "6 Ba (2 at 3.13 and 4 at 3.14 Å)", "S2 and S7": "5 Fe at 2.32 to 2.53 Å", "S3, S4 and S5": "4 Fe at 2.32 to 2.34 Å and 2 Ba at 3.18 to 3.29 Å", "S6": "4 Fe (2 at 2.35 and 2 at 2.36 Å) and 2 Ba at 3.15 Å", "S8": "3 Fe (1 at 2.32, 1 at 2.35 and 1 at 2.41 Å) and 3 Ba (1 at 3.43, 1 at 3.45 and 1 at 3.46 Å)"}, "lowest_mixture_of_other_formulas": [{"formula": "BaFe2S3", "space_group": "Amm2", "share_of_atoms": 0.621, "formation_energy_eV_per_atom": -1.238, "structure_is_from": "the Materials Project"}, {"formula": "FeS", "space_group": "P4/nmm", "share_of_atoms": 0.31, "formation_energy_eV_per_atom": -0.55, "structure_is_from": "the Materials Project"}, {"formula": "Fe", "share_of_atoms": 0.069}], "energy_above_that_mixture_meV_per_atom": 34}, "measured": ["Measured at 150 K, in space group Pm-3m: a = 10.206 Å (Stacey et al., Dalton Transactions, 2014; COD 7031941). The relaxed volume is 5.2% larger. The relaxed crystal is less symmetric than the measured one: its cell's shape differs by strains of up to 0.6%, and its atoms are displaced by up to 0.18 Å.", "Measured on Ba6Fe25S27 (Pm-3m): volume 18.33 Å³/atom (150 K, diffraction)."], "notes_on_the_results": {"notes": ["Its volume ends 5% larger than in the measured structure from which it began, which is beyond the usual error.", "The crystal's structure is within 0.1 Å of space group P4/mmm.", "The crystal's relaxation began in space group Pm-3m with 58 atoms in the primitive cell, and didn't keep that symmetry.", "Through its 9 S, each Ba shares faces with 5 Ba, edges with 8 Fe, and corners with 1 Ba and 12 Fe. Through its 6 S, Fe1 shares corners with 24 Fe (Fe–S–Fe 125 to 130°). Through their 4 S, Fe2 to Fe4 each share edges with 2 Ba and 3 Fe, and corners with 3 Ba and 6 Fe (Fe–S–Fe 99 to 130°).", "Started from a learned potential's guess instead, DFT ends with 5 of the 58 atoms over 0.15 Å from the places that are given, by up to 0.16 Å for S. That is 16 meV lower for all 58 atoms together, though on another k-mesh.", "Another structure of this formula, a measured one (COD 7031941) in space group Pm-3m, lies 5 meV per atom above the crystal, which counts as a tie, and its volume is about 2% larger.", "The band gap runs from the top of the valence bands at R in the majority spin to the bottom of the conduction bands at Γ in the other. The least direct gap within one spin lies at Γ."]}, "run_times": {"relaxation_and_ground_state": ["The learned potential PET-OMat, first guess at the structure, which DFT may not use (58 atoms): 8 s on 4 vCPUs (AMD EPYC).", "r²SCAN single point, 151 runs: from 15 s (58 atoms, 32 k-points, light settings) to 6.2 min (58 atoms, 32 k-points, spin-polarised, light settings) on 16 vCPUs (AMD EPYC), summing to 5.8 h.", "r²SCAN relaxation, 25 runs (58 atoms): from 30 s (54 k-points, 5 steps) to 15 min (32 k-points, spin-polarised, 11 steps) on 16 vCPUs (AMD EPYC), summing to 87 min.", "r²SCAN single point, 36 runs (spin-polarised): from 85 s (58 atoms, 3×3×3 k-mesh) to 17 min (58 atoms, 32 k-points, light settings) on 16 vCPUs (AMD EPYC), summing to 3.3 h.", "r²SCAN single point, 7 runs (58 atoms, 32 k-points, spin-polarised, light settings): 5.0 to 19 min each on 32 vCPUs, summing to 1.7 h.", "r²SCAN relaxation, 3 runs (spin-polarised): from 5.0 min (58 atoms, 3×3×3 k-mesh, 6 steps) to 21 min (116 atoms, 16 k-points, 7 steps) on 16 vCPUs (AMD EPYC), summing to 42 min.", "r²SCAN relaxation (58 atoms, 54 k-points, spin-polarised, 10 steps): 2.2 h on 32 vCPUs (AMD EPYC).", "r²SCAN single point, with its SCF unconverged, 6 runs (58 atoms, 32 k-points, spin-polarised, light settings): 12 to 20 min each on 16 vCPUs (AMD EPYC), summing to 97 min.", "r²SCAN relaxation, with its SCF unconverged (58 atoms, 54 k-points, spin-polarised, 4 steps): 26 min on 16 vCPUs (AMD EPYC).", "r²SCAN single point with band energies, 2 runs (58 atoms, 36 k-points, spin-polarised): 2.0 min (bands at 12 k-points) and 3.8 min (bands at 36 k-points) on 16 vCPUs (AMD EPYC).", "Together these used 337 vCPU-hours."]}}